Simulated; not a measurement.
{"formula": "BaMg2Al2", "space_group": "I4/mmm", "property": "electric field gradients and quadrupole couplings", "method": {"name": "r²SCAN", "program": "dft", "known_error": "In our tests on 74 crystals, 83 quadrupole couplings of various elements lay typically 10% from the measured ones, and within 25% four times in five, though small ones can be far off."}, "notes": ["The gradients are for atoms at rest. Vzz is the tensor's principal value of largest size. A coupling is the size of eQVzz/h, for the isotope's tabulated quadrupole moment Q (Stone, IAEA, INDC(NDS)-0833, 2021)."], "caution": "Some of these results are doubtful; see the notes after them.", "structure": {"cell": {"a": 4.804, "c": 11.936}, "sites": [["Ba", "2a", 0, 0, 0], ["Mg", "4d", 0, 0.5, 0.25], ["Al", "4e", 0, 0, 0.3894]], "relaxed_in": "r²SCAN", "starting_structure": "a calculated one from the Open Quantum Materials Database"}, "values": {"sites": {"Ba": {"Vzz_1e21_V_per_m2": 7.06, "asymmetry": 0.0, "isotope": "137Ba", "quadrupole_coupling_size_MHz": 40.3, "highest_NQR_line_MHz": 20.1}, "Mg": {"Vzz_1e21_V_per_m2": -0.34, "asymmetry": 0.0, "isotope": "25Mg", "quadrupole_coupling_size_MHz": 1.63, "highest_NQR_line_MHz": 0.489}, "Al": {"Vzz_1e21_V_per_m2": -0.31, "asymmetry": 0.0, "Vzz_axis": "along c (towards a neighbouring Al)", "isotope": "27Al", "quadrupole_coupling_size_MHz": 1.11, "highest_NQR_line_MHz": 0.333}}}, "ground_state": {"method": "r²SCAN", "program": "dft", "energy_above_hull_meV_per_atom": 26, "magnetic_order": "none"}, "notes_on_the_results": {"notes": ["At Al, a coarser mesh of k-points changes the gradient by 8%.", "By Löwdin's projections, Al's p orbital along the axis of Vzz holds 0.93 electrons, and the two across it 0.98 each on average. These counts move charge from anions to cations, so they compare only between sites with like neighbours, and to about 0.03 electron. In our tests an imbalance of under 0.2 electron followed the gradient poorly.", "At Ba and Mg, a coarser mesh of k-points may change the gradient by up to a quarter, or by 0.04 × 10²¹ V/m² where it is small."]}, "run_times": {"this_property": ["r²SCAN single point with electric field gradients (5 atoms, 3,087 k-points): 7 s on 16 vCPUs (AMD EPYC).", "r²SCAN single point with electric field gradients (5 atoms, 1,600 k-points): 11 s on 4 vCPUs (AMD EPYC).", "r²SCAN single point (5 atoms, 600 k-points): 9 s on 4 vCPUs (AMD EPYC).", "Together these used 3.2 vCPU-minutes."]}}